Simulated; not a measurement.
{"subject": "Segregation of B as an interstitial to the coincidence interface of Al3Sc(111) with Ti(0001)", "series": ["Guests as interstitials at the coincidence interface of Al3Sc(111) with Ti(0001), in which the guest changes", "B as an interstitial at the interfaces of Al3Sc (L12), in which the other material or the faces that meet changes"], "method": "Plane-wave PAW r²SCAN, at a cutoff of 360 eV, with no spin–orbit coupling, zero-point energy or entropy. The periodic cell has 120 sites and one guest for every 0.87 nm² of the interface, 10.0 Å from its images. Its size is fixed, and its second interface, whose atoms are held, is 14.2 Å away across the Al3Sc. The learned potential PET-MAD proposed forms at the interface from 57 starts. r²SCAN relaxed 6 of those forms, mostly the likeliest to be lowest. The perfect crystal, in a cell of 108 sites, was searched likewise. Throughout, the perfect crystal included, the guest is an added atom. It may prefer another sort of site, which isn't compared here. A guest beside a vacancy wasn't tried, and a large one may lie lower there. Nor was it tried on the sites of the Ti or inside that, where it may lie lower. Relaxations ran to 0.015 eV/Å, looser than the program's default, on 4 k-points with a Gaussian smearing of 0.25 eV. Each energy is a single point on 27 k-points, at a smearing of 0.15 eV, with a search for lower electronic states, extrapolated to no smearing. In those the program solves a few k-points and interpolates to the rest, which isn't its default, and the search's trials take a coarser mesh. The other cells' meshes are about as dense. The other methods are such single points on r²SCAN's lowest structures, scaled to their own volume of Al3Sc: PBEsol (330 eV, lengths × 0.9961) and RPBE (330 eV, lengths × 1.0128). Neighbours are an element's atoms up to 1.25 times as far as its nearest. A Bader charge is left out where the program warned that the basins are ill-defined. A segregation energy is a form's energy less that of the guest's lowest form in the perfect crystal, so a negative one means that the interface binds it. Whether the guest would dissolve or precipitate isn't tested.", "known_errors": "In our tests on 6 cases at interfaces, twice the area moved the lowest segregation energy by 0.04 eV on average (8% of the mean size, and at most 0.11 eV), and the change in the work of separation by 0.07 eV on average (8% of the mean size, and at most 0.18 eV). Harder searches on other potentials found a form over 0.05 eV lower, in the bulk or at the interface, in none of 20 random cases, and on the faces in 4 of 20. None of those tests had a compound wire or SiO2. An added guest in a conducting compound has many forms. ", "lab_check": "Too few measurements could be compared to pass or fail our segregation energies at interfaces. Against the only one, a loosely measured enthalpy at Al's interface with Al₂O₃, r²SCAN bound the guest too weakly, by 57% of the measured size.", "clean_interface": {"method": "r²SCAN", "surface_cells_of_wire_and_partner": [1, 4], "angle_between_their_shortest_lattice_vectors_deg": 0.0, "wire_strain_percent": 0, "partner_principal_strains_percent": [-1.6, -1.6], "wire_thickness_A": 14.2, "partner_thickness_A": 9.5, "wire_atoms_in_a_full_layer": 12, "wire_atoms_added_at_the_interface": 0, "wires_outer_layers": [{"atoms": 12, "spacing_from_the_partners_first_layer_A": 2.37}], "pairs_across_the_interface": {"Al-Ti": {"shortest_A": 2.79, "within_3.37_A": {"pairs_per_nm2": 31.1, "mean_A": 2.86}}, "Sc-Ti": {"shortest_A": 3.02, "within_3.96_A": {"pairs_per_nm2": 10.4, "mean_A": 3.02}}}, "work_of_separation_J_m2": 3.39, "work_of_parting_one_layer_within_the_wire_J_m2": 2.6, "found_by": "learned potentials' searches over translations and the number of the wire's formula units, with the lowest forms relaxed in r²SCAN. The orientation and termination were chosen, and the interface was kept sharp."}, "in_the_perfect_crystal": [{"form": "interstitial", "r²SCAN": {"nearest_site_of_the_clean_cell_A": 2.04, "guest_to_neighbours_A": {"Al": [2.08, 2.08, 2.08, 2.08], "Sc": [2.21, 2.21]}, "guest_Voronoi_volume_A3": 9.5, "largest_move_of_the_host_A": 0.17, "guest_Bader_charge_e": -3.5}}, {"form": "interstitial", "r²SCAN": {"nearest_site_of_the_clean_cell_A": 1.1, "guest_to_neighbours_A": {"Al": [2.02, 2.24, 2.25, 2.25, 2.25]}, "guest_Voronoi_volume_A3": 11.6, "largest_move_of_the_host_A": 0.92, "above_the_lowest_eV": 0.64}}], "at_the_interface": [{"form": "interstitial, on the plane", "such_places_per_nm2": 10.37, "r²SCAN": {"nearest_site_of_the_clean_cell_A": 1.95, "guest_to_neighbours_A": {"Al": [2.12, 2.12], "Ti": [2.12, 2.12, 2.16], "Sc": [2.27]}, "guest_Voronoi_volume_A3": 10.0, "largest_move_of_the_host_A": 0.21, "segregation_energy_eV": -1.24}}, {"form": "interstitial, on the plane", "such_places_per_nm2": 3.46, "r²SCAN": {"nearest_site_of_the_clean_cell_A": 1.91, "guest_to_neighbours_A": {"Al": [2.08, 2.08, 2.08], "Ti": [2.2, 2.2, 2.21]}, "guest_Voronoi_volume_A3": 9.9, "largest_move_of_the_host_A": 0.17, "segregation_energy_eV": -0.93}}, {"form": "interstitial, 2.8 Å from the plane", "such_places_per_nm2": 10.37, "r²SCAN": {"nearest_site_of_the_clean_cell_A": 1.12, "guest_to_neighbours_A": {"Al": [2.04, 2.22, 2.22, 2.29, 2.29], "Sc": [2.72, 2.97, 2.97, 3.08]}, "guest_Voronoi_volume_A3": 11.6, "largest_move_of_the_host_A": 0.93, "segregation_energy_eV": 0.05}}, {"form": "interstitial, 2.4 Å from the plane", "such_places_per_nm2": 10.37, "r²SCAN": {"nearest_site_of_the_clean_cell_A": 2.02, "guest_to_neighbours_A": {"Al": [2.07, 2.07, 2.11, 2.11], "Sc": [2.2, 2.21]}, "guest_Voronoi_volume_A3": 9.6, "largest_move_of_the_host_A": 0.18, "segregation_energy_eV": 0.19}}, {"form": "interstitial, 4.2 Å from the plane", "such_places_per_nm2": 10.37, "r²SCAN": {"nearest_site_of_the_clean_cell_A": 1.06, "guest_to_neighbours_A": {"Al": [2.04, 2.27, 2.27, 2.28, 2.28], "Sc": [2.79, 2.92, 2.93, 2.93]}, "guest_Voronoi_volume_A3": 11.7, "largest_move_of_the_host_A": 0.98, "segregation_energy_eV": 0.22}}], "lowest_form": {"segregation_energy_eV": {"r²SCAN": -1.24, "PBEsol": -1.22, "RPBE": -1.09}, "agreement": "The methods agree on the sign. In r²SCAN, PBEsol and RPBE the interface binds the guest. They span 0.15 eV, or 12% of the largest."}, "cohesion": {"method": "The cell is parted between its two materials by 13 Å of vacuum, with a dipole correction, and relaxed. The change in the work of separation is the guest's energy on the faces less that in its lowest form at the interface (Rice and Wang's measure), so a positive one strengthens it and a negative one embrittles it. This is ideal brittle parting, with no plasticity, and it matters only as far as the guest gathers there. r²SCAN relaxed 8 of the potential's forms on the faces. The two materials stay joined at the cell's second interface.", "lab_check": "This sort missed its lab check, of the sign of a guest's effect on adhesion. With the guest in the lowest form that counted on either face, r²SCAN (in some cases r²SCAN+rVV10) had the right sign in 12 of 13 cases where it lowers a measured adhesion, and in 6 of 11 where it raises one (3 of 11 before we found values on oxides' faces unsound, and stopped counting them). With the guest kept on the wire's face those were 9 of 13 and 9 of 11. Most of the measurements are loose, and a bare face can be far more reactive than a real one.", "doubts": ["Some of these results are doubtful; see the notes after them."], "with_the_guest_on_the_face_of_the_wire": {"form": "added, 0.6 Å beneath the outermost plane of the face of Al3Sc, near a site of Al, whose atom it has pushed out", "r²SCAN": {"site_without_the_guest": {"neighbours": "6 Al at a mean 2.91 Å and 3 Sc at a mean 2.95 Å"}, "guest_off_that_site_A": 0.79, "guest_to_neighbours_A": {"Al": [2.13, 2.34, 2.34, 2.4, 2.41], "Sc": [2.71, 2.76, 2.79]}, "guest_Voronoi_volume_A3": 13.3, "largest_move_of_the_host_but_for_the_pushed_atom_A": 0.41, "guest_Bader_charge_e": -2.84, "change_in_work_function_eV": -0.04, "segregation_energy_eV": -1.01}, "change_in_work_of_separation_eV_per_guest": {"r²SCAN": 0.22, "PBEsol": 0.37, "RPBE": 0.36}, "at_this_coverage": {"r²SCAN": {"J_m2": 0.04, "percent_of_the_clean_work": 1.2}}, "agreement": "The methods agree on the sign. In r²SCAN, PBEsol and RPBE it raises the work of this parting, which may not be the easiest. They span 0.15 eV, or 41% of the largest."}, "with_the_guest_on_the_face_of_the_other_material": {"form": "added, 0.9 Å beneath the outermost plane of the face of Ti", "r²SCAN": {"guest_to_neighbours_A": {"Ti": [2.12, 2.17, 2.2, 2.23, 2.35, 2.51, 2.57, 2.61]}, "guest_Voronoi_volume_A3": 10.5, "largest_move_of_the_host_A": 0.84, "change_in_work_function_eV": -0.07, "segregation_energy_eV": -1.84}, "change_in_work_of_separation_eV_per_guest": {"r²SCAN": -0.61, "PBEsol": -0.74, "RPBE": -0.56}, "at_this_coverage": {"r²SCAN": {"J_m2": -0.11, "percent_of_the_clean_work": -3.3}}, "agreement": "The methods agree on the sign. In r²SCAN, PBEsol and RPBE it lowers the work of this parting, which may not be the easiest. They span 0.18 eV, or 24% of the largest."}, "notes_on_the_results": {"doubts": ["A form on the faces that relaxed about 0.1 eV lower isn't counted, since in it the guest has sunk into the other material, or displaced one of its atoms.", "In r²SCAN, PBEsol and RPBE, on the faces, the cell without the guest is magnetic, and the guest can change its moments.", "The clean Al3Sc parts more easily within itself, so this isn't where the joint would break, and its own atoms may also gain by staying on the other face."]}}, "structure": {"about": "The lowest form at the interface, relaxed in r²SCAN, in Å, from the guest outwards. The interface is normal to z.", "cell": [[8.669, 5.005, 0.0], [-8.669, 5.005, 0.0], [-2.89, 1.668, 23.633]], "atoms": "B 0.00 0.00 0.00; Al -1.48 -0.88 -1.24; Al 0.02 1.72 -1.24; Ti -0.05 -1.76 1.18; Ti 1.50 0.93 1.18; Ti -1.61 0.93 1.09; Sc 1.50 -0.86 -1.47; Ti -0.04 0.02 3.42; Ti 2.89 -1.67 1.15; Al -0.05 -3.32 -1.25; Al 2.85 1.71 -1.25; Ti -2.96 -1.66 1.19; Ti -0.04 3.39 1.19; Al -2.96 1.71 -1.23; Al -0.03 -1.67 -3.68; Al 1.43 0.87 -3.68; Sc -1.46 0.84 -3.69; Ti 2.90 0.02 3.38; Ti 1.43 -2.52 3.38; Ti 4.33 0.85 0.93; Ti -1.48 2.54 3.42; Ti -2.94 0.01 3.42; Al -2.84 -3.29 -1.23; Al 1.43 4.10 -1.23; Ti -1.47 -4.13 1.14; Ti 2.84 3.34 1.14; Ti -1.50 -2.47 3.50; Ti 1.40 2.54 3.50; Al 2.94 -3.31 -1.25; Al 4.33 -0.89 -1.25; Ti -4.39 0.86 1.15; Ti -2.94 3.38 1.15; Sc -4.34 -0.82 -1.37; Al -2.90 -1.66 -3.67; Al -0.01 3.34 -3.67; Al 2.92 -1.69 -3.69; Al -1.46 -4.14 -3.65; Al 2.86 3.34 -3.65; Sc 1.43 -4.17 -3.66; Sc 4.32 0.85 -3.67; Al -4.35 0.86 -3.66; Ti 4.27 2.48 3.38; Ti -1.47 0.85 5.75; Al -0.02 0.01 -6.05; Ti 1.40 0.88 5.84; Ti -0.06 -1.66 5.84; Ti -4.35 2.52 3.48; Ti 5.73 0.04 3.38; Sc -1.46 -2.49 -6.02; Sc 1.42 2.51 -6.02; Al 1.43 -2.50 -6.04; Al 2.88 0.01 -6.04; Al -1.46 2.51 -6.05; Al -2.90 0.01 -6.05; Ti 2.88 -1.67 5.85; Ti -5.84 0.03 3.38; Ti -0.01 3.35 5.86; Ti -2.90 -1.67 5.86; Al 5.76 -1.67 -3.66; Ti 4.30 0.85 5.75; Ti 2.84 3.34 5.86; Ti -1.48 -4.13 5.86; Ti -7.25 0.83 0.93; Ti -2.95 3.34 5.86; Ti -4.37 0.89 5.86; Sc 7.21 -0.83 -1.37; Sc 4.33 -2.50 -6.03; Al -0.02 -4.99 -6.04; Al 4.32 2.51 -6.04; Ti -0.04 0.02 8.07; Al 5.76 0.01 -6.04; Al -5.80 0.01 -6.04; Al -0.03 1.68 -8.39; Al -1.47 -0.82 -8.39; Ti 2.87 0.02 8.07; Ti 1.41 -2.50 8.07; Sc 1.42 -0.82 -8.42; Ti -1.48 2.51 8.07; Ti -2.91 0.02 8.07; Ti 1.41 2.52 8.27; Ti -1.48 -2.49 8.27; Al -0.02 -3.33 -8.39; Al 2.87 1.68 -8.39; Al -2.91 1.68 -8.40; Ti -7.26 0.85 5.75; Ti -8.68 0.07 3.38; Al 4.31 -0.82 -8.39; Al 2.87 -3.33 -8.39; Ti 4.30 2.51 8.07; Sc -4.36 -0.82 -8.42; Ti -4.36 2.52 8.27; Ti 5.74 0.02 8.07; Ti -5.82 0.02 8.07; Al 5.75 1.68 -8.39; Al -0.08 1.66 10.46; Al -1.48 -0.76 10.46; Sc 1.41 -0.82 10.58; Sc -1.47 0.85 -10.75; Al -0.01 -1.64 -10.78; Al 1.42 0.83 -10.78; Al -2.87 1.66 10.46; Al 2.91 1.66 10.46; Al 0.02 -3.35 10.46; Sc 7.20 -0.82 -8.42; Al -7.25 -0.82 -8.39; Al 2.85 -1.64 -10.78; Al -2.93 -1.64 -10.78; Al -0.04 3.36 -10.78; Al 4.30 -0.76 10.46; Sc -1.48 4.19 10.58; Sc -4.37 -0.82 10.58; Sc 4.31 0.85 -10.75; Sc 1.42 -4.16 -10.75; Al -4.36 0.83 -10.78; Ti -8.69 0.02 8.07; Al 5.70 1.66 10.46; Al -5.86 1.66 10.46; Al 5.77 -1.64 -10.78; Al -5.79 -1.65 -10.78; Al -7.25 -0.76 10.46; Al 7.20 0.83 -10.78"}, "run_times": ["relaxations with the learned potential PET-MAD, which propose the guest's sites, 4 runs (108 to 120 atoms): 130 to 247 s each on 16 vCPUs (AMD EPYC, Intel Xeon).", "r²SCAN relaxation, 28 runs (108 to 121 atoms): 44 to 4,558 s each on 8 vCPUs (AMD EPYC, Intel Xeon).", "r²SCAN single point, with a search for lower electronic states, in the DFT code, 9 runs (108 to 121 atoms): 176 to 3,198 s each on 8 vCPUs (AMD EPYC, Intel Xeon).", "PBEsol stresses of the perfect crystal, for its lattice, in the DFT code (4 atoms): 5 s on 16 vCPUs (AMD EPYC).", "PBEsol single point, with a search for lower electronic states, in the DFT code, 4 runs (108 to 121 atoms): 88 to 501 s each on 8 vCPUs (AMD EPYC, Intel Xeon).", "RPBE stresses of the perfect crystal, for its lattice, in the DFT code (4 atoms): 5 s on 16 vCPUs (AMD EPYC).", "RPBE single point, with a search for lower electronic states, in the DFT code, 4 runs (108 to 121 atoms): 87 to 1,293 s each on 8 vCPUs (AMD EPYC, Intel Xeon).", "r²SCAN single point, with a search for lower electronic states, in the DFT code (120 atoms): 1,505 s on 16 vCPUs (AMD EPYC).", "r²SCAN single point, with a search for lower electronic states, in the DFT code, 3 runs (121 atoms): 42 to 116 s each on one H100.", "PBEsol single point, with a search for lower electronic states, in the DFT code, 2 runs (121 atoms): 29 to 54 s each on one H100.", "PBEsol single point, with a search for lower electronic states, in the DFT code (120 atoms): 39 s on one H200.", "RPBE single point, with a search for lower electronic states, in the DFT code, 2 runs (121 atoms): 22 to 43 s each on one H100.", "RPBE single point, with a search for lower electronic states, in the DFT code (120 atoms): 40 s on one H200."]}